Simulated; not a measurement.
{"material": "amorphous Ti₀.₆Zr₀.₄O₂ on monolayer MoTe₂", "family": "amorphous insulators on monolayer channels", "design": {"channel": "MoTe2", "host": "Ti", "guest": "Zr", "share": 0.4, "nitrogen": 0}, "what": "one cell of amorphous Ti₀.₆Zr₀.₄O₂", "formula": "Ti21Zr14O70", "method": "Quenched from the melt with the learned potential PET-MAD, which also gave the vibrations, and relaxed with its cell in r²SCAN (our DFT code). The gap with vibrations is from one snapshot, so its difference from the gap at rest is noisy. A gap is at Γ. It passes over one filled level for every 20 anions, and up to as many empty ones that are spread over fewer than ten atoms. The optical permittivity is from r²SCAN in VASP.", "check_against_measurements": {"summary": "This method failed its check, against 20 barriers for holes by photoemission on MoS₂ and WS₂ of one or more layers. A change of insulator was 1.31 eV off (root mean square), where 0.5 was allowed and predicting no change gives 1.28. The values were 1.0 eV off, and the worst, one each of TiO₂ and ZnO, 2.5 eV. Three changes of channel on silica were 0.95 eV off, against 0.57. Six conduction edges by internal photoemission were from 0.4 eV too low to 1.4 eV too high. These figures are from before hydrogen was tethered to the anions in the melt. The channel's gap, which the barrier for electrons subtracts, is unchecked, as are the density, the permittivity and the bonds.", "properties": {}}, "caveats": ["By our own rule, a cell is partly crystallised if its cations' strongest Bragg peak is over half a perfect crystal's. Glassy ones have 0.15 to 0.4 of it, and some lie between.", "The hybrid's gaps of these glasses can miss those of real films by about 2 eV either way. Silica's is 9.9 eV against a measured 8.9 (Afanas'ev and Stesmans, 2000)."], "quench_ps": 14.1, "partly_crystallised": false, "density_g_cm3": 4.092, "optical_permittivity_zz": 4.506, "gap_ev": {"r2scan": 3.479, "hse06": 4.666, "dielectric_dependent_pbe0": 5.163, "dielectric_dependent_pbe0_with_vibrations": 5.195}, "cations": {"Ti": {"anions_around": 5.19, "median_bond_angstrom": 1.901}, "Zr": {"anions_around": 6.786, "median_bond_angstrom": 2.151}}, "largest_force_left_ev_angstrom": 0.033, "structure_from_learned_potential": {"lattice_angstrom": [[11.144, 0.0, 0.0], [0.0, 11.144, 0.0], [0.0, 0.0, 11.144]], "sites_fractional": [["Ti", 0.0836, 0.6174, 0.5777], ["O", 0.7535, 0.423, 0.0959], ["Ti", 0.8148, 0.8196, 0.648], ["Zr", 0.3506, 0.9135, 0.9197], ["Ti", 0.2769, 0.7848, 0.3732], ["O", 0.8324, 0.1468, 0.1673], ["O", 0.342, 0.7467, 0.8724], ["Zr", 0.9143, 0.0845, 0.0056], ["Zr", 0.2233, 0.6128, 0.8687], ["O", 0.9314, 0.284, 0.3862], ["Zr", 0.6776, 0.3246, 0.7047], ["O", 0.5325, 0.5611, 0.9865], ["O", 0.9038, 0.7868, 0.2851], ["O", 0.4917, 0.5362, 0.4907], ["O", 0.7228, 0.1322, 0.3706], ["O", 0.826, 0.9068, 0.4653], ["O", 0.7991, 0.7146, 0.7706], ["Ti", 0.6069, 0.1391, 0.9294], ["O", 0.4751, 0.0446, 0.9284], ["O", 0.5106, 0.0809, 0.2477], ["O", 0.005, 0.0412, 0.375], ["Ti", 0.4911, 0.4223, 0.91], ["O", 0.3355, 0.6552, 0.2844], ["Ti", 0.9146, 0.6413, 0.8576], ["Ti", 0.6758, 0.0967, 0.213], ["O", 0.4262, 0.3247, 0.0162], ["Zr", 0.7193, 0.7829, 0.3431], ["O", 0.0656, 0.7315, 0.8449], ["O", 0.0375, 0.0409, 0.1465], ["O", 0.6659, 0.926, 0.6329], ["O", 0.1877, 0.9124, 0.9956], ["O", 0.967, 0.7638, 0.5755], ["O", 0.8072, 0.38, 0.5798], ["O", 0.7085, 0.7001, 0.508], ["Ti", 0.4312, 0.2172, 0.1571], ["O", 0.9798, 0.5756, 0.7024], ["O", 0.9341, 0.2678, 0.0021], ["Zr", 0.451, 0.6578, 0.1146], ["Ti", 0.6792, 0.4754, 0.2268], ["O", 0.0716, 0.7063, 0.1275], ["O", 0.8064, 0.136, 0.5786], ["O", 0.1977, 0.9341, 0.4644], ["Ti", 0.9365, 0.1221, 0.6913], ["Ti", 0.9596, 0.157, 0.274], ["O", 0.4746, 0.3316, 0.7412], ["Ti", 0.4995, 0.9096, 0.2278], ["O", 0.3086, 0.2107, 0.6612], ["O", 0.0508, 0.4638, 0.5213], ["Ti", 0.8163, 0.3597, 0.9579], ["O", 0.2412, 0.9637, 0.7722], ["O", 0.2051, 0.452, 0.2756], ["O", 0.4158, 0.3154, 0.2806], ["O", 0.9847, 0.5134, 0.2001], ["Zr", 0.2239, 0.0584, 0.5969], ["Zr", 0.2023, 0.0559, 0.2915], ["O", 0.3846, 0.7861, 0.491], ["O", 0.3546, 0.4918, 0.8334], ["O", 0.8646, 0.66, 0.0143], ["O", 0.1043, 0.2273, 0.2527], ["O", 0.2168, 0.1683, 0.4398], ["Zr", 0.0648, 0.9176, 0.8159], ["O", 0.6041, 0.1453, 0.7578], ["O", 0.1425, 0.3844, 0.7596], ["O", 0.8507, 0.2613, 0.7749], ["Zr", 0.9738, 0.3927, 0.6984], ["Ti", 0.7148, 0.0174, 0.5035], ["O", 0.6849, 0.9353, 0.207], ["O", 0.2168, 0.5969, 0.6701], ["O", 0.9571, 0.9014, 0.9835], ["O", 0.6362, 0.5007, 0.7066], ["O", 0.8756, 0.4732, 0.8572], ["Ti", 0.0734, 0.8762, 0.1024], ["O", 0.2892, 0.6036, 0.0594], ["Ti", 0.1395, 0.5471, 0.1304], ["Ti", 0.9094, 0.6489, 0.1703], ["O", 0.352, 0.9225, 0.2966], ["Ti", 0.7814, 0.2806, 0.4522], ["O", 0.0319, 0.228, 0.6187], ["Ti", 0.4788, 0.1752, 0.655], ["O", 0.0577, 0.0003, 0.6394], ["O", 0.6972, 0.3752, 0.3499], ["O", 0.1379, 0.8752, 0.2641], ["Zr", 0.1328, 0.3393, 0.4017], ["O", 0.5558, 0.7531, 0.2569], ["O", 0.6521, 0.3238, 0.8966], ["Zr", 0.3831, 0.4806, 0.353], ["O", 0.881, 0.9362, 0.734], ["O", 0.284, 0.4039, 0.4949], ["O", 0.7556, 0.6192, 0.255], ["O", 0.5873, 0.2418, 0.5536], ["O", 0.5235, 0.739, 0.6657], ["O", 0.0113, 0.0928, 0.8492], ["O", 0.4429, 0.846, 0.0805], ["Ti", 0.5027, 0.8698, 0.5677], ["O", 0.6016, 0.1965, 0.0929], ["O", 0.3009, 0.1219, 0.1539], ["Ti", 0.592, 0.6092, 0.5943], ["O", 0.135, 0.7072, 0.4358], ["O", 0.1029, 0.5169, 0.9784], ["O", 0.5203, 0.5172, 0.2221], ["Zr", 0.2977, 0.3985, 0.6814], ["O", 0.7424, 0.0603, 0.9536], ["O", 0.588, 0.9164, 0.4221], ["Zr", 0.0166, 0.8614, 0.4238], ["O", 0.4222, 0.0145, 0.6071]]}, "structure_after_r2scan": {"lattice_angstrom": [[11.267, 0.162, -0.214], [0.162, 11.146, 0.08], [-0.214, 0.08, 11.001]], "sites_fractional": [["Ti", 0.0775, 0.6147, 0.5765], ["O", 0.7546, 0.4249, 0.0922], ["Ti", 0.8149, 0.8142, 0.6497], ["Zr", 0.3503, 0.9186, 0.9194], ["Ti", 0.2743, 0.7868, 0.3755], ["O", 0.8304, 0.1227, 0.1672], ["O", 0.3467, 0.7503, 0.8732], ["Zr", 0.9086, 0.0758, 0.0005], ["Zr", 0.2287, 0.6198, 0.8678], ["O", 0.9283, 0.2871, 0.377], ["Zr", 0.6743, 0.3174, 0.6977], ["O", 0.5317, 0.5596, 0.9879], ["O", 0.9074, 0.7833, 0.2965], ["O", 0.4981, 0.54, 0.4922], ["O", 0.7128, 0.1366, 0.3694], ["O", 0.8231, 0.9127, 0.4661], ["O", 0.8118, 0.7104, 0.7752], ["Ti", 0.6027, 0.1387, 0.9287], ["O", 0.4706, 0.049, 0.9267], ["O", 0.5099, 0.0757, 0.242], ["O", 0.0045, 0.0495, 0.3703], ["Ti", 0.4938, 0.4223, 0.9075], ["O", 0.336, 0.6597, 0.2875], ["Ti", 0.9295, 0.6304, 0.8661], ["Ti", 0.6752, 0.0891, 0.2129], ["O", 0.4309, 0.3235, 0.0115], ["Zr", 0.7234, 0.7811, 0.3447], ["O", 0.0699, 0.7319, 0.8391], ["O", 0.0452, 0.0444, 0.1393], ["O", 0.6663, 0.9254, 0.635], ["O", 0.1915, 0.9048, 0.997], ["O", 0.9629, 0.7597, 0.5765], ["O", 0.8045, 0.3769, 0.5764], ["O", 0.7133, 0.7027, 0.5167], ["Ti", 0.4319, 0.2181, 0.1566], ["O", 0.9838, 0.5676, 0.704], ["O", 0.9263, 0.2579, 0.0135], ["Zr", 0.4496, 0.6616, 0.1121], ["Ti", 0.6794, 0.4813, 0.2202], ["O", 0.0759, 0.7067, 0.1363], ["O", 0.7967, 0.1407, 0.5781], ["O", 0.2009, 0.944, 0.467], ["Ti", 0.9297, 0.1159, 0.6907], ["Ti", 0.9602, 0.1643, 0.2637], ["O", 0.4731, 0.3346, 0.7371], ["Ti", 0.496, 0.908, 0.2375], ["O", 0.3048, 0.2133, 0.6621], ["O", 0.0496, 0.462, 0.5153], ["Ti", 0.8141, 0.3567, 0.9566], ["O", 0.2343, 0.9705, 0.7725], ["O", 0.2167, 0.453, 0.2645], ["O", 0.426, 0.3157, 0.2811], ["O", 0.9965, 0.5129, 0.2097], ["Zr", 0.2107, 0.0682, 0.5993], ["Zr", 0.2002, 0.0617, 0.2896], ["O", 0.3864, 0.7895, 0.494], ["O", 0.3517, 0.4903, 0.8347], ["O", 0.8741, 0.656, 0.0194], ["O", 0.1007, 0.2357, 0.2426], ["O", 0.2117, 0.1776, 0.4366], ["Zr", 0.0648, 0.9139, 0.8131], ["O", 0.6026, 0.1448, 0.7552], ["O", 0.141, 0.3757, 0.7573], ["O", 0.8492, 0.256, 0.7755], ["Zr", 0.9736, 0.3864, 0.6984], ["Ti", 0.7078, 0.018, 0.5042], ["O", 0.6845, 0.9263, 0.2146], ["O", 0.2135, 0.5931, 0.6705], ["O", 0.9603, 0.896, 0.9839], ["O", 0.641, 0.496, 0.7109], ["O", 0.883, 0.4661, 0.8593], ["Ti", 0.0799, 0.8768, 0.1045], ["O", 0.2882, 0.6039, 0.0591], ["Ti", 0.1421, 0.5502, 0.1268], ["Ti", 0.9158, 0.6497, 0.1805], ["O", 0.347, 0.9242, 0.2942], ["Ti", 0.785, 0.2805, 0.4456], ["O", 0.031, 0.2149, 0.6219], ["Ti", 0.4722, 0.1766, 0.6521], ["O", 0.0501, 0.9893, 0.6283], ["O", 0.6955, 0.3798, 0.3449], ["O", 0.1343, 0.8789, 0.2715], ["Zr", 0.1342, 0.3497, 0.388], ["O", 0.558, 0.7493, 0.2614], ["O", 0.653, 0.3194, 0.8943], ["Zr", 0.3901, 0.4811, 0.3537], ["O", 0.8811, 0.9366, 0.733], ["O", 0.2854, 0.4096, 0.4903], ["O", 0.7615, 0.6191, 0.2541], ["O", 0.5743, 0.2412, 0.549], ["O", 0.5305, 0.7394, 0.6715], ["O", 0.0094, 0.0876, 0.8485], ["O", 0.4411, 0.8489, 0.0834], ["Ti", 0.5019, 0.8731, 0.5722], ["O", 0.6031, 0.1942, 0.0938], ["O", 0.2991, 0.1324, 0.1569], ["Ti", 0.5979, 0.6107, 0.5993], ["O", 0.1375, 0.7157, 0.4462], ["O", 0.0973, 0.5311, 0.9692], ["O", 0.5204, 0.5209, 0.2223], ["Zr", 0.2929, 0.3994, 0.6808], ["O", 0.7367, 0.0542, 0.9513], ["O", 0.5815, 0.9182, 0.4241], ["Zr", 0.02, 0.872, 0.4357], ["O", 0.4183, 0.0159, 0.6111]]}, "run_times": ["r²SCAN and HSE06 on the channel in our DFT code, 2 runs (3 to 12 atoms): 17 to 235 s each on 16 vCPUs (AMD EPYC, Intel Xeon).", "melt, quench and vibrations of the glass with PET-MAD, 6 runs (105 atoms): 2,243 to 2,755 s each on 4 vCPUs (AMD EPYC).", "r²SCAN relaxation of the glass in our DFT code, 6 runs (105 atoms): 144 to 437 s each on 16 vCPUs (AMD EPYC, Intel Xeon).", "levels of the glass in our DFT code, once with HSE06 and twice with dielectric-dependent PBE0, 6 runs (105 atoms): 324 to 544 s each on 16 vCPUs (AMD EPYC, Intel Xeon).", "melt and quench of the film with PET-MAD, 16 runs (153 atoms): 1,922 to 3,632 s each on 4 vCPUs (AMD EPYC, Intel Xeon).", "relaxation of the sheet on the film with PET-MAD and D3, 16 runs (189 atoms): 472 to 1,123 s each on 4 vCPUs (AMD EPYC).", "r²SCAN+rVV10 relaxation of the stack in our DFT code, 16 runs (189 atoms): 152 to 613 s each on 16 vCPUs (AMD EPYC, Intel Xeon)."]}